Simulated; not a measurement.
{"formula": "Sc6CuAs2", "space_group": "P-62m", "property": "Bader charges", "method": {"name": "r²SCAN, with Bader's analysis of the density", "program": "our DFT code", "known_error": "In our tests on over 100 crystals, our DFT code's and VASP's mean charges of an element differed by 0.01 e in the median, and by about 0.3 e at most, in perchlorates, where our DFT code's match a calculation with all the electrons."}, "notes": ["A Bader charge is not an oxidation state: in a salt it's usually smaller, and in an alloy it also counts how the atoms share the space.", "Our own script averages the atoms' charges, and gives any maximum of the density on a bond between two like atoms of a non-metal or metalloid to those atoms.", "Electrons between the atoms, as in an electride, count as an atom's unless the density has a maximum there.", "The remaining notes are on the crystal's structure and ground state.", "r²SCAN can give a metal moments that are too large, or that the real one lacks, and can choose the wrong order."], "values": {"mean_charges_e": {"Sc": 1.24, "Cu": -2.98, "As": -2.23}, "mean_basin_volumes_Å3": {"Sc": 13.9, "Cu": 32.4, "As": 32.5}}, "structure": {"cell": {"a": 7.349, "c": 3.873}, "sites": [["Sc", "3f", 0.4112, 0, 0], ["Sc", "3g", 0.7518, 0, 0.5], ["Cu", "1a", 0, 0, 0], ["As", "2d", "1/3", "2/3", 0.5]], "relaxed_in": "r²SCAN", "starting_structure": "a calculated one from the Alexandria database"}, "ground_state": {"method": "r²SCAN", "program": "our DFT code", "energy_above_hull_meV_per_atom": 23, "magnetic_order": "ferromagnetic"}, "run_times": {"this_property": ["Our DFT code, r²SCAN single point with Bader charges (9 atoms, 637 k-points, spin-polarised): 2.1 min on 4 vCPUs (AMD EPYC)."]}}